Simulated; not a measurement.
{"formula": "La3Zn4Al2", "space_group": "C2/m", "property": "plasma frequency and Fermi velocity", "method": {"name": "r²SCAN", "program": "The DFT code and BoltzTraP2 26.3.1", "known_error": "In our tests on 28 metals, its plasma frequencies missed the measured ones by 13% in the median and were mostly too high, most of all in the magnets Fe and FeSn, at 1.7 and 2.6 times the measured."}, "notes": ["BoltzTraP2 interpolated the bands from 2023 irreducible k-points. The sums over the Fermi surface are at 300 K, without spin–orbit coupling. The plasma frequency is Drude's, unscreened. All electrons are taken to have one mean free path λ, which isn't calculated. Correlations that make electrons heavier are left out.", "These are the figures of the magnetic order that is given, and can change much with that order.", "The remaining notes are on the crystal's structure and ground state.", "r²SCAN can give a metal moments that are too large, or that the real one lacks, and can choose the wrong order."], "structure": {"cell": {"a": 11.202, "b": 4.582, "c": 8.754, "beta": 109.28}, "sites": [["La", "2a", 0, 0, 0], ["La", "4i", 0.3533, 0, 0.3215], ["Zn", "4i", 0.0899, 0, 0.4178], ["Zn", "4i", 0.2767, 0, 0.9415], ["Al", "4i", 0.3545, 0, 0.6938]], "relaxed_in": "r²SCAN", "starting_structure": "a calculated one from the Alexandria database"}, "values": {"plasma_frequency_eV": 2.43, "rms_fermi_velocity_1e5_m_per_s": 3.09, "resistivity_times_mean_free_path_1e-16_ohm_m2": 28.5, "lowest_plasma_frequency_eV": 2.23, "highest_plasma_frequency_eV": 2.7, "resistivity_times_mean_free_path_along_best_axis_1e-16_ohm_m2": 24.8, "resistivity_times_mean_free_path_along_worst_axis_1e-16_ohm_m2": 32.3, "spin_polarisation_of_current_percent": 25}, "ground_state": {"method": "r²SCAN", "program": "dft", "energy_above_hull_meV_per_atom": 32, "magnetic_order": "ferromagnetic"}, "notes_on_the_results": {"notes": ["The plasma frequency is 2.70 eV along b, 2.34 at 7° from [10−1] and 2.23 at 22° from [101], with a root mean square of 2.43.", "The resistivity times λ is 24.8 × 10⁻¹⁶ Ω m² along b, 29.5 at 5° from a and 32.3 at 5° from the normal to the ab plane, with a harmonic mean of 28.5.", "The mean plasma frequency is 1.92 eV for the majority spin and 1.49 eV for the minority spin, which add in squares. In these sums the two spins have 0.42 and 0.14 states per eV and atom, with root-mean-square velocities of 2.82 and 3.76 × 10⁵ m/s. With one relaxation time, the current's spin polarisation is 25%, in favour of the majority spin."]}, "run_times": {"this_property": ["r²SCAN single point with band energies, 8 runs (9 atoms, 512 k-points, spin-polarised): from 23 s (bands at 113 k-points) to 69 s (bands at 1,012 k-points) on 16 vCPUs (AMD EPYC), summing to 7.3 min.", "BoltzTraP2, band interpolation and Boltzmann transport, 4 runs (9 atoms): from 4 s (13 bands, 113 irreducible k-points) to 21 s (15 bands, 2,023 irreducible k-points) on 4 vCPUs (AMD EPYC), summing to 35 s.", "Together these used 2.0 vCPU-hours."]}}